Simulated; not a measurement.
{"formula": "Ag2ScAlSe4", "space_group": "Pmn2_1", "property": "orbital make-up of the electronic states", "method": {"name": "r²SCAN+rVV10, with Löwdin's projections of the states", "program": "our DFT code", "known_error": "In our tests on 61 crystals, our DFT code and VASP agreed within 0.05 eV on a centre and 1 point on a share nine times in ten, but another choice of orbitals often changes a share by 10 to 60% of itself, and typically moves a centre by 0.1 eV, or by 0.3 for an early metal's d and 0.7 for a metal's p."}, "notes": ["Our DFT code projects the states on free atoms' orbitals, made orthogonal by Löwdin's method, and our own script averages over energy, so counts and shares are approximate.", "A shell's centre is the mean energy of the middle 80% of its filled states, over all its element's atoms, and its marks are the means around their 10% and 90% points. Its count includes its share of the bonds, so a formally empty shell has one too.", "Energies are from the valence-band top, and states are counted down to −12 eV, or −17 for Sc 3d, Al 3p and Se 4p. A shell may have gaps between its marks, so its centre is a mean and needn't be a level. Weight in a distant band can pull a mark far out, and the centre too.", "The shares of the highest filled and the lowest empty state are means over any states that are degenerate with them. Those within 0.3 eV can differ, since a flatter band nearby can outweigh that state.", "The rest of the states lies in shells that aren't named, such as most elements' outer s, or in no orbital, as between the atoms. Most metals' empty p shells aren't projected on, so their neighbours' counts and shares take in part of that weight.", "The d shell of Sc is wide enough to take in part of the neighbours' states, so its weight in the filled states can be too high.", "These states are calculated without spin–orbit coupling, which would split Se 4p.", "The remaining notes are on the crystal's structure and ground state.", "r²SCAN+rVV10 puts Cu's and Ag's filled d levels too high, so such a compound's gap is typically 0.6 to 1.1 eV too narrow, and can close."], "structure": {"cell": {"a": 8.208, "b": 7.263, "c": 6.866}, "sites": [["Ag", "4b", 0.2415, 0.1945, 0], ["Sc", "2a", 0, 0.3391, 0.4634], ["Al", "2a", 0, 0.6769, 0.9739], ["Se", "2a", 0, 0.3761, 0.836], ["Se", "2a", 0, 0.6629, 0.3215], ["Se", "4b", 0.2382, 0.8423, 0.876]], "relaxed_in": "r²SCAN+rVV10", "starting_structure": "a calculated one from the Alexandria database"}, "values": {"filled_shells": {"Ag 4d": {"electrons_per_atom": 9.8, "centre_eV": -3.08, "lower_mark_eV": -4.1, "upper_mark_eV": -1.2}, "Sc 3d": {"electrons_per_atom": 1.6, "centre_eV": -2.17, "lower_mark_eV": null, "upper_mark_eV": -0.5}, "Al 3p": {"electrons_per_atom": 1.7, "centre_eV": null, "lower_mark_eV": null, "upper_mark_eV": -1.9}, "Se 4p": {"electrons_per_atom": 4.8, "centre_eV": -2.6, "lower_mark_eV": -4.6, "upper_mark_eV": -0.6}}, "shares_within_0.3_eV_of_the_valence_band_top_percent": {"Se 4p": 67, "Ag 4d": 24, "Sc 3d": 7, "the rest": 3}, "shares_within_0.3_eV_of_the_conduction_band_bottom_percent": {"Sc 3d": 75, "Se 4p": 5, "Al 3p": 3, "Ag 4d": 1, "the rest": 16}, "shares_of_the_highest_filled_state_percent": {"Se 4p": 68, "Ag 4d": 23, "Sc 3d": 7, "the rest": 2}, "shares_of_the_lowest_empty_state_percent": {"Sc 3d": 72, "Se 4p": 5, "Al 3p": 2, "Ag 4d": 1, "the rest": 20}}, "ground_state": {"method": "r²SCAN+rVV10", "program": "our DFT code", "energy_above_hull_meV_per_atom": 101, "magnetic_order": "none"}, "notes_on_the_results": {"notes": ["Part of Al 3p lies far down, among the s bands, which pull its lower mark down to −12.7 eV, and can pull its centre too, which comes out at −6.22 eV, so neither is given as a value.", "Part of Sc 3d lies far down, among the s bands, which pull its lower mark down to −7.5 eV, so that isn't given as a value."]}, "run_times": {"this_property": ["Our DFT code, r²SCAN+rVV10 single point with density of states (16 atoms, 48 k-points, 448-point k-mesh for the density of states): 89 s on 16 vCPUs (AMD EPYC)."]}}